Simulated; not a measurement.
{"formula": "K3Nd(PO4)2", "space_group": "P2_1/m", "property": "phonon spectrum", "method": {"name": "harmonic phonons by finite displacements in r²SCAN", "program": "Our DFT code for the forces and phonopy 4.13 for the interpolation, with our own scripts for the force constants and sums", "known_error": "In our tests of r²SCAN, 11 of 136 crystals with a measured structure had an imaginary mode, and in 7 crystals whose lowest mode was at 20i to 73i cm⁻¹, VASP's lay within 9 cm⁻¹ of it."}, "notes": ["The force constants are from frozen waves at 8 distinct wavevectors, on a superlattice that is at least 11 Å across.", "The LO–TO splitting is from Born charges and ε∞ found by perturbation theory in our DFT code with r²SCAN.", "The optical frequencies at Γ are without the shift of the longitudinal modes.", "The zone's boundary is listed only where a wave doubles the cell.", "The dispersion's lines are in the reciprocal axes of the conventional cell, and run from Γ up to the wave that doubles the primitive cell. A point with * is interpolated, which is least sure for the lowest branches, and can make a real mode imaginary. At ζ = 0 the longitudinal modes have their shift for that direction.", "A negative frequency is an imaginary one.", "Wavevectors q are in the reciprocal axes of the conventional cell.", "Our tests of these vibrations against measurement had no crystal with a partly filled 4f shell in the core.", "The remaining notes are on the crystal's structure and ground state.", "Nd is calculated as trivalent, with its 4f electrons held in the core, so their moment and levels are left out. Its PAW file is pslibrary's, regenerated with an added f projector that was set by agreement with VASP.", "The gap in r²SCAN is usually too narrow, but the 4f levels that are left out, above all Pr's and Tb's, can really lie inside a wide gap, and make the real one narrower still."], "caution": "Some of these results are doubtful; see the notes after them.", "structure": {"cell": {"a": 7.439, "b": 5.649, "c": 9.551, "beta": 90.77}, "sites": [["K", "2e", 0.008, 0.25, 0.1898], ["K", "2e", 0.3001, 0.25, 0.9173], ["K", "2e", 0.863, 0.25, 0.5942], ["Nd", "2e", 0.5069, 0.25, 0.2926], ["P", "2e", 0.3033, 0.25, 0.5745], ["P", "2e", 0.7359, 0.25, 0.9141], ["O", "2e", 0.2166, 0.25, 0.4261], ["O", "2e", 0.509, 0.25, 0.5547], ["O", "2e", 0.6789, 0.25, 0.0693], ["O", "2e", 0.9398, 0.25, 0.9002], ["O", "4f", 0.2459, 0.0266, 0.6555], ["O", "4f", 0.3434, 0.5274, 0.159]], "relaxed_in": "r²SCAN", "starting_structure": "a calculated one from the Materials Project"}, "values": {"has_imaginary_modes": true, "most_imaginary_frequency_cm-1": -57, "most_imaginary_at": "Γ", "highest_frequency_cm-1": 1124, "optical_frequencies_at_gamma_cm-1": [-57, 72, 78, 88, 97, 97, 99, 104, 109, 111, 115, 116, 122, 122, 129, 134, 137, 142, 144, 148, 152, 153, 159, 160, 165, 169, 172, 178, 178, 181, 181, 182, 184, 203, 206, 207, 207, 209, 214, 220, 226, 228, 236, 238, 241, 388, 403, 405, 407, 408, 419, 442, 455, 536, 540, 553, 554, 562, 564, 570, 576, 576, 582, 590, 605, 931, 932, 961, 967, 975, 976, 990, 1006, 1015, 1016, 1019, 1030, 1046, 1073, 1100, 1102], "highest_longitudinal_frequency_at_gamma_cm-1": 1124, "frequencies_at_zone_boundary_cm-1": {"q = (0, 0, 1/2)": [-52, 22, 48, 53, 68, 91, 94, 98, 99, 100, 106, 107, 112, 113, 119, 121, 123, 124, 127, 138, 140, 146, 147, 148, 149, 160, 163, 163, 167, 169, 173, 177, 181, 185, 186, 190, 203, 205, 206, 207, 210, 217, 222, 226, 228, 235, 272, 283, 388, 403, 407, 409, 410, 418, 442, 456, 536, 540, 553, 555, 566, 566, 572, 577, 582, 582, 593, 607, 930, 932, 961, 967, 975, 976, 992, 1015, 1016, 1018, 1030, 1041, 1076, 1098, 1100, 1106], "q = (1/2, 0, 0)": [-50, 41, 50, 74, 75, 81, 85, 91, 93, 94, 106, 112, 114, 119, 119, 121, 133, 136, 137, 140, 142, 145, 149, 153, 155, 158, 162, 162, 165, 165, 172, 179, 182, 182, 186, 192, 199, 200, 202, 208, 211, 215, 226, 229, 236, 240, 244, 263, 390, 402, 406, 407, 415, 416, 438, 459, 537, 546, 549, 552, 564, 564, 565, 578, 579, 580, 603, 606, 931, 932, 963, 967, 975, 976, 990, 1005, 1015, 1015, 1022, 1053, 1057, 1072, 1116, 1119], "q = (1/2, 0, 1/2)": [-46, 46, 66, 70, 79, 81, 85, 85, 96, 98, 113, 115, 118, 122, 123, 124, 124, 129, 133, 137, 142, 145, 146, 155, 155, 163, 164, 164, 166, 167, 170, 174, 178, 183, 184, 190, 197, 200, 207, 210, 211, 216, 226, 232, 236, 237, 240, 264, 391, 406, 406, 408, 415, 417, 438, 459, 537, 545, 548, 552, 558, 564, 572, 579, 580, 581, 601, 603, 931, 932, 963, 965, 975, 976, 989, 1015, 1015, 1019, 1037, 1051, 1055, 1067, 1110, 1120], "q = (0, 1/2, 0)": [62, 62, 71, 71, 89, 89, 99, 99, 105, 105, 114, 114, 117, 117, 119, 119, 131, 131, 139, 139, 146, 146, 152, 152, 156, 156, 164, 164, 174, 174, 177, 177, 185, 185, 194, 194, 201, 201, 205, 205, 216, 216, 224, 224, 236, 236, 248, 248, 395, 395, 411, 411, 417, 417, 446, 446, 545, 545, 549, 549, 563, 563, 570, 570, 589, 589, 598, 598, 930, 930, 962, 962, 985, 985, 1005, 1005, 1022, 1022, 1031, 1031, 1079, 1079, 1103, 1103], "q = (1/2, 1/2, 0)": [67, 67, 88, 88, 89, 89, 104, 104, 110, 110, 113, 113, 124, 124, 130, 130, 135, 135, 138, 138, 143, 143, 148, 148, 154, 154, 164, 164, 172, 172, 174, 174, 178, 178, 195, 195, 202, 202, 206, 206, 213, 213, 220, 220, 232, 232, 249, 249, 401, 401, 408, 408, 422, 422, 444, 444, 543, 543, 548, 548, 559, 559, 570, 570, 589, 589, 597, 597, 930, 930, 962, 962, 987, 987, 1000, 1000, 1030, 1030, 1037, 1037, 1075, 1075, 1098, 1098], "q = (0, 1/2, 1/2)": [68, 68, 75, 75, 84, 84, 94, 94, 104, 104, 109, 109, 113, 113, 122, 122, 131, 131, 139, 139, 144, 144, 150, 150, 155, 155, 165, 165, 176, 176, 179, 179, 181, 181, 191, 191, 202, 202, 208, 208, 212, 212, 228, 228, 242, 242, 248, 248, 396, 396, 410, 410, 418, 418, 445, 445, 546, 546, 547, 547, 562, 562, 572, 572, 592, 592, 596, 596, 930, 930, 962, 962, 984, 984, 1005, 1005, 1023, 1023, 1028, 1028, 1080, 1080, 1105, 1105], "q = (1/2, 1/2, 1/2)": [72, 72, 88, 88, 90, 90, 91, 91, 110, 110, 112, 112, 121, 121, 130, 130, 135, 135, 137, 137, 145, 145, 149, 149, 155, 155, 158, 158, 168, 168, 175, 175, 188, 188, 190, 190, 200, 200, 204, 204, 216, 216, 222, 222, 236, 236, 250, 250, 402, 402, 408, 408, 422, 422, 444, 444, 543, 543, 548, 548, 558, 558, 572, 572, 591, 591, 594, 594, 930, 930, 961, 961, 986, 986, 1001, 1001, 1028, 1028, 1036, 1036, 1073, 1073, 1102, 1102]}, "dispersion_cm-1": {"(ζ, 0, 0)": {"ζ = 0": [-57, 0, 0, 0, 72, 78, 88, 97, 97, 99, 104, 109, 111, 115, 117, 122, 122, 129, 134, 137, 144, 146, 148, 153, 156, 159, 160, 165, 172, 176, 178, 178, 181, 181, 182, 190, 203, 206, 207, 207, 214, 220, 226, 228, 230, 236, 241, 278, 388, 403, 405, 407, 408, 419, 442, 455, 536, 546, 553, 554, 563, 564, 570, 577, 577, 582, 605, 606, 931, 932, 962, 967, 975, 976, 990, 1008, 1015, 1016, 1019, 1044, 1046, 1100, 1102, 1124], "ζ = 1/4*": [-54, 27, 31, 52, 76, 79, 81, 92, 97, 103, 106, 111, 113, 114, 115, 122, 126, 133, 138, 140, 141, 149, 150, 150, 154, 159, 162, 163, 170, 172, 172, 178, 179, 182, 187, 189, 199, 201, 204, 213, 214, 215, 226, 228, 235, 236, 241, 272, 389, 403, 405, 407, 412, 417, 439, 458, 536, 546, 552, 552, 563, 565, 567, 577, 578, 581, 604, 606, 931, 932, 963, 967, 975, 976, 990, 1006, 1015, 1015, 1021, 1048, 1050, 1085, 1111, 1122], "ζ = 1/2": [-50, 41, 50, 74, 75, 81, 85, 91, 93, 94, 106, 112, 114, 119, 119, 121, 133, 136, 137, 140, 142, 145, 149, 153, 155, 158, 162, 162, 165, 165, 172, 179, 182, 182, 186, 192, 199, 200, 202, 208, 211, 215, 226, 229, 236, 240, 244, 263, 390, 402, 406, 407, 415, 416, 438, 459, 537, 546, 549, 552, 564, 564, 565, 578, 579, 580, 603, 606, 931, 932, 963, 967, 975, 976, 990, 1005, 1015, 1015, 1022, 1053, 1057, 1072, 1116, 1119]}, "(0, ζ, 0)": {"ζ = 0": [-36, 0, 0, 0, 72, 78, 88, 97, 99, 102, 107, 109, 111, 116, 121, 122, 122, 129, 134, 137, 142, 144, 148, 152, 153, 159, 160, 165, 169, 172, 178, 181, 181, 182, 184, 191, 203, 206, 207, 207, 209, 220, 223, 228, 236, 238, 241, 288, 389, 405, 406, 407, 408, 419, 442, 455, 540, 543, 553, 554, 562, 564, 570, 576, 582, 582, 590, 605, 931, 932, 961, 967, 976, 990, 996, 1006, 1016, 1019, 1029, 1046, 1073, 1098, 1100, 1102], "ζ = 1/4*": [29, 42, 56, 66, 79, 88, 91, 94, 101, 106, 109, 112, 113, 118, 122, 122, 127, 132, 137, 138, 141, 145, 149, 151, 154, 158, 159, 168, 172, 173, 179, 179, 182, 187, 190, 197, 200, 200, 206, 206, 211, 221, 223, 225, 228, 234, 242, 275, 393, 399, 405, 412, 413, 419, 441, 452, 541, 545, 552, 552, 562, 563, 568, 573, 587, 588, 591, 603, 930, 931, 961, 965, 983, 988, 1002, 1005, 1019, 1020, 1031, 1040, 1074, 1090, 1098, 1105], "ζ = 1/2": [62, 62, 71, 71, 89, 89, 99, 99, 105, 105, 114, 114, 117, 117, 119, 119, 131, 131, 139, 139, 146, 146, 152, 152, 156, 156, 164, 164, 174, 174, 177, 177, 185, 185, 194, 194, 201, 201, 205, 205, 216, 216, 224, 224, 236, 236, 248, 248, 395, 395, 411, 411, 417, 417, 446, 446, 545, 545, 549, 549, 563, 563, 570, 570, 589, 589, 598, 598, 930, 930, 962, 962, 985, 985, 1005, 1005, 1022, 1022, 1031, 1031, 1079, 1079, 1103, 1103]}, "(0, 0, ζ)": {"ζ = 0": [-57, 0, 0, 0, 72, 78, 88, 97, 97, 100, 104, 109, 111, 115, 117, 122, 122, 129, 134, 137, 142, 144, 148, 153, 159, 159, 160, 165, 169, 172, 178, 178, 181, 182, 183, 189, 203, 206, 207, 209, 214, 219, 226, 228, 236, 237, 241, 296, 388, 403, 407, 407, 408, 419, 442, 456, 536, 540, 553, 554, 564, 570, 572, 577, 582, 582, 593, 605, 931, 932, 961, 967, 975, 976, 990, 1015, 1016, 1019, 1027, 1046, 1073, 1098, 1102, 1106], "ζ = 1/4*": [-55, 14, 26, 52, 69, 73, 89, 95, 98, 102, 105, 110, 112, 117, 118, 123, 123, 126, 131, 137, 144, 146, 147, 149, 154, 159, 162, 165, 167, 172, 173, 177, 181, 182, 186, 188, 203, 204, 206, 210, 213, 219, 225, 226, 229, 235, 258, 291, 388, 403, 407, 408, 409, 418, 442, 456, 536, 540, 553, 554, 564, 568, 572, 577, 582, 582, 593, 606, 931, 932, 961, 967, 975, 976, 991, 1015, 1016, 1019, 1028, 1043, 1075, 1098, 1101, 1106], "ζ = 1/2": [-52, 22, 48, 53, 68, 91, 94, 98, 99, 100, 106, 107, 112, 113, 119, 121, 123, 124, 127, 138, 140, 146, 147, 148, 149, 160, 163, 163, 167, 169, 173, 177, 181, 185, 186, 190, 203, 205, 206, 207, 210, 217, 222, 226, 228, 235, 272, 283, 388, 403, 407, 409, 410, 418, 442, 456, 536, 540, 553, 555, 566, 566, 572, 577, 582, 582, 593, 607, 930, 932, 961, 967, 975, 976, 992, 1015, 1016, 1018, 1030, 1041, 1076, 1098, 1100, 1106]}}, "density_of_states": {"bin_width_cm-1": 100, "percent_of_modes": [10, 34, 13, 1, 8, 13, 1, 0, 0, 8, 9, 2], "percent_imaginary": 0.3}, "mean_frequency_cm-1": null, "zero_point_energy_meV_per_atom": null, "vibrational_entropy_J_per_K_mol_atoms": null, "isochoric_heat_capacity_J_per_K_mol_atoms": null}, "ground_state": {"method": "r²SCAN", "program": "our DFT code", "energy_above_hull_meV_per_atom": 0, "magnetic_order_without_4f_moments": "none"}, "notes_on_the_results": {"notes": ["There are imaginary modes at 4 of the 8 wavevectors that were calculated. The lowest calculated mode is 57i cm⁻¹ at Γ. It has 73% of its kinetic energy on O and 14% on Nd, and moves the atoms mostly along b. O moves furthest. So the crystal would distort at 0 K, unless zero-point motion prevents it. Heat can make such a structure stable, which harmonic phonons can't show.", "The sums over the modes don't count as values, since they need every mode to be real. With every imaginary mode, which is 0.3% of all, taken as a real one of the same size, the sums over the zone give a mean frequency of 402 cm⁻¹, a zero-point energy of 74.7 meV per atom, and at 298 K an entropy of 22.2 and a heat capacity of 18.1 J/(K·mol of atoms). The lowest gap in the spectrum runs from 298 to 388 cm⁻¹."]}, "run_times": {"this_property": ["Our DFT code, r²SCAN single point (28 atoms, 32 k-points): 34 s on 4 vCPUs (AMD EPYC).", "Our DFT code, r²SCAN single point, 214 runs: from 8 s (28 atoms, 32 k-points) to 39 s (56 atoms, 16 k-points) on 16 vCPUs (AMD EPYC), summing to 85 min.", "Our DFT code, r²SCAN DFPT permittivity and Born charges with their ground state (28 atoms, 24 k-points): 2.2 min on 16 vCPUs (AMD EPYC).", "phonopy, phonon spectrum and thermal properties from given force constants (28 atoms): 10 s on 4 vCPUs (AMD EPYC).", "phonopy, phonon density of states from given force constants (28 atoms): 4 s on 4 vCPUs (AMD EPYC).", "phonopy, phonon dispersion from given force constants (28 atoms): 3 s on 4 vCPUs (AMD EPYC).", "Together these used 23 vCPU-hours."]}}